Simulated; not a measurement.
{"subject": "A step of wet etching: the Si–H bond of SiH(SiH₃)₂–H, attacked in water by F⁻, with 4 further water molecules", "context": "The cluster is a free molecule that stands for one site of silicon, with no lattice to hold it. The etchant is met in ammonium fluoride and buffered HF. Clusters and etchants are crossed systematically, so this needn't be a workable etch, and one step's rate isn't a film's etch rate.", "cluster_smiles": "[SiH3][SiH:1]([SiH3])[H:2]", "etchant_smiles": "[F-:3]", "numbered_atoms": "1 is the centre, 2 leaves it, and 3 or an atom like it attacks. Protons on N, O, S and halogens are free to move, so the names are of the starting forms.", "total_charge": -1, "method": {"search": "A learned potential (OrbMol-v2), with a correction for the solvent that we fitted to DFT, searched at random for the complexes, intermediates and saddles, with protons passing directly or by way of the other molecules. It kept only paths on which the named etchant breaks the named bond, though a water may bind the centre too, and which leave the cluster's other bonds whole. So an attack by another of the molecules, on another bond or on a capping group may be faster. Most of that search ran on a quicker network that we taught to copy the potential, which then refined the lowest. All structures are closed shells, so no path by way of radicals, or of the solid's own electrons and holes, was searched.", "structures_and_vibrations": "B3LYP-D4 in PySCF, in a C-PCM continuum of water with SMD's radii (but at least 2 Å for metals), then converged the lowest candidates, followed each saddle downhill to both its ends by relaxations in short steps, and gave the vibrations, by differences of its forces. Its basis is def2-SVP on H to F, and def2-TZVP on heavier atoms without the main groups' f functions, with diffuse functions on N, chalcogens and halogens. Every structure, vibration and energy here is from DFT or beyond. ", "energies": "Final energies are single points by PySCF, in the def2-TZVPD basis with density fitting, in SMD's continuum of water at 25 °C, with SMD18's radii for Br and I and at least 2 Å for each metal. Elements past Kr have def2's scalar-relativistic core potentials, and there is no other relativity, no spin–orbit coupling and no counterpoise correction. The second continuum is C-PCM, with 1.2 times the van der Waals radii (1.32 Å for H, and at least 2.4 Å for metals) and no surface tensions. The values in a vacuum are on the same structures. There most ions with two or more negative charges don't bind their last electrons, which only the basis holds in. CCSD(T) is a composite estimate of its basis limit in a vacuum, with ωB97M-V's solvation energy added: Hartree–Fock in quadruple zeta, MP2's correlation extrapolated from triple and quadruple zeta (both by PySCF), and Psi4's DLPNO-CCSD(T) less its local MP2 in triple zeta, with its normal cut-offs, but for a tight one on pairs and looser ones on triples. The bases are jun-cc-pV(n+d)Z for H, B to F and Al to Cl, cc-pwCVnZ for the d block, and aug-cc-pwCVnZ less its highest diffuse shell for the heavier p block, with core potentials from Cu on. The d block's outer cores and the heavier p block's d shells are correlated, and other cores are frozen. On 14 small reactions of ours, the local approximation was 0.014 eV (0.6% of their mean size) from canonical CCSD(T) on average, and at most 0.04 eV (3%), and bound every complex a little too weakly.", "charges_and_bond_orders": "Charges, Wiberg's bond orders (both in intrinsic atomic orbitals) and frontier levels are ωB97M-V's in SMD. Atoms are numbered by their lines in that point's own structure, and angles are in degrees.", "free_energies": "A free energy adds to each method's energy the zero-point and thermal terms of a rigid rotor and harmonic oscillator, with Grimme's free-rotor entropy for soft modes, at 1 mol/L. Each state is the lowest arrangement that was found for it, with no symmetry number or entropy of conformers, so values are for one bond. Changes of conformer and of hydrogen bonds, the moves of protons away from an intermediate's centre or within the reactants' and products' complexes, and a metal's uptake of water are all taken to be fast.", "barriers_and_rates": "The barrier is the largest rise in free energy along the path, from the separate reactants, their complex, or any intermediate that is reached before that rise's top. B3LYP-D4, with estimated thermal terms, judges which minima off the path are so reached. But where such a minimum seemed deep enough to raise the barrier, and its way in lay within about 30 kJ/mol of that top, ωB97M-V at 25 °C settles it for all methods. Every method's barrier is along the path that is lowest by ωB97M-V, which needn't be its own lowest. Rates are Eyring's, with no tunnelling or recrossing. The continuum is that of pure water at 25 °C at every temperature, which is a rough stand-in for a hot or concentrated bath, and its own entropy is counted in the energy. Bringing molecules together costs a gas's entropy here, so a barrier from the separate reactants probably grows too fast with temperature, by roughly 15 kJ/mol in 100 K, and these rates give no reliable activation energy."}, "known_errors": "These calculations missed their check against measurements, in every method. On 31 measured rates of molecules in water, ωB97M-V's barriers are 13 kJ/mol (17%) off on average, which is over a hundredfold in rate. It orders 49 of 53 clearly different pairs of molecules' rates rightly, but its differences are about as far off as the measured ones are large. Against 19 etch rates of Si, Ge and their compounds, each taken as one site's barrier, it's 27 kJ/mol (30%) off, and orders only 16 of 21 clear pairs rightly, so it doesn't predict selectivities. Its 22 activation energies are 30 kJ/mol (51%) too low on average. No molecule tested an oxidation, fluoride's attack on Si, or any bond of Si or Ge but Si–O, and nothing tested HfO₂, ZrO₂, a low-k film or any III–V compound but AlN. For Si–Si and Si–H bonds, ωB97M-V's barriers are 4 kJ/mol (5%) off on average against five etch rates of silicon, in baths with no oxidant. In our own tests, three new searches in place of the one, with an earlier and less thorough way of following them up, moved 102 barriers by 4 kJ/mol (6%) on average, 13 of them by over 10, and by at most 26. Converging and vibrating the structures again in a triple-zeta basis on every atom moved 21 smaller cases' barriers by 1.2 kJ/mol (1.4%) on average, and by at most 4. The forces leave out the grid's response. Adding it, on a finer grid, moved 34 structures' free energies by 0.3 kJ/mol on average (0.4% of a typical barrier), and by at most 3.", "separate_reactants": {"about": "The zero of every level is the cluster alone at 1 mol/L, and the etchant together with its waters at 1 mol/L, each in the continuum. The etchant's waters are arranged as in a further search, for forms with fewer hydrogen bonds, whose softer vibrations lower the free energy. ", "cluster": {"centre": "Si2", "centre's_charge": 0.2, "centre's_neighbours": [{"atoms": "Si2–H7", "group": "H, which leaves", "length_ang": 1.489, "bond_order": 0.96, "charge": -0.11}, {"atoms": "Si2–Si1", "group": "SiH₃", "length_ang": 2.347, "bond_order": 1.01, "charge": 0.4, "angle_from_the_leaving_atom": 110}, {"atoms": "Si2–Si3", "group": "SiH₃", "length_ang": 2.348, "bond_order": 1.01, "charge": 0.4, "angle_from_the_leaving_atom": 110}, {"atoms": "Si2–H8", "group": "H", "length_ang": 1.489, "bond_order": 0.96, "charge": -0.11, "angle_from_the_leaving_atom": 108}], "highest_filled_eV": -9.796, "lowest_empty_eV": 1.121}, "etchant_with_its_waters": {"molecules": "F⁻ + 4 H₂O", "highest_filled_eV": -11.175, "imaginary_modes_counted_as_real_per_cm": ["52i", "10i"]}}, "mechanism": "associative: the centre takes a new group, and the bond breaks afterwards", "lowest_path_found": [{"point": "the reactants' complex", "molecules": "Si₃H₈ + F⁻ + 4 H₂O", "free_energy_at_25_C_kJ_per_mol": {"ωB97M-V": 46.6, "PBE0-D3(BJ)": 44.5, "r²SCAN-D4": 44.0, "LC-ωPBE-D3(BJ)": 47.9, "CCSD(T)": 50.0, "ωB97M-V in C-PCM": 50.7}, "energy_without_thermal_terms_by_ωB97M-V_kJ_per_mol": -22.2, "centre": "Si2", "centre's_charge": 0.2, "centre's_neighbours": [{"atoms": "Si2–H4", "group": "H, which leaves", "length_ang": 1.49, "bond_order": 0.96, "charge": -0.11}, {"atoms": "Si2–Si1", "group": "SiH₃", "length_ang": 2.346, "bond_order": 1.01, "charge": 0.4, "angle_from_the_leaving_atom": 109}, {"atoms": "Si2–Si3", "group": "SiH₃", "length_ang": 2.347, "bond_order": 1.01, "charge": 0.4, "angle_from_the_leaving_atom": 109}, {"atoms": "Si2–H13", "group": "H", "length_ang": 1.486, "bond_order": 0.96, "charge": -0.11, "angle_from_the_leaving_atom": 108}], "imaginary_modes_counted_as_real_per_cm": ["9i"]}, {"point": "saddle 1", "what": "Between the two ends of its descents, Si2–F5 forms.", "unstable_mode_per_cm": "56i", "that_mode_mostly_changes": ["Si2–F5"], "free_energy_at_25_C_kJ_per_mol": {"ωB97M-V": 86.0, "PBE0-D3(BJ)": 88.3, "r²SCAN-D4": 84.2, "LC-ωPBE-D3(BJ)": 91.6, "CCSD(T)": 97.9, "ωB97M-V in C-PCM": 81.1}, "energy_without_thermal_terms_by_ωB97M-V_kJ_per_mol": 9.5, "centre": "Si2", "centre's_charge": 0.26, "centre's_neighbours": [{"atoms": "Si2–H4", "group": "H, which leaves", "length_ang": 1.482, "bond_order": 0.96, "charge": -0.12}, {"atoms": "Si2–Si1", "group": "SiH₃", "length_ang": 2.339, "bond_order": 1.01, "charge": 0.4, "angle_from_the_leaving_atom": 116}, {"atoms": "Si2–Si3", "group": "SiH₃", "length_ang": 2.339, "bond_order": 1.01, "charge": 0.4, "angle_from_the_leaving_atom": 116}, {"atoms": "Si2–F5", "group": "F", "length_ang": 2.588, "bond_order": 0.07, "charge": -0.79, "hydrogen_bonds_accepted": 1, "angle_from_the_leaving_atom": 73}, {"atoms": "Si2–H13", "group": "H", "length_ang": 1.515, "bond_order": 0.89, "charge": -0.18, "angle_from_the_leaving_atom": 102}]}, {"point": "intermediate 1", "what": "an adduct", "molecules": "Si₃H₈F⁻ + 4 H₂O", "free_energy_at_25_C_kJ_per_mol": {"ωB97M-V": 68.9, "PBE0-D3(BJ)": 72.3, "r²SCAN-D4": 68.3, "LC-ωPBE-D3(BJ)": 79.4, "CCSD(T)": 81.5, "ωB97M-V in C-PCM": 62.0}, "energy_without_thermal_terms_by_ωB97M-V_kJ_per_mol": -9.2, "centre": "Si2", "centre's_charge": 0.42, "centre's_neighbours": [{"atoms": "Si2–H4", "group": "H, which leaves", "length_ang": 1.574, "bond_order": 0.76, "charge": -0.28}, {"atoms": "Si2–Si1", "group": "SiH₃", "length_ang": 2.345, "bond_order": 0.98, "charge": 0.34, "angle_from_the_leaving_atom": 88}, {"atoms": "Si2–Si3", "group": "SiH₃", "length_ang": 2.345, "bond_order": 0.98, "charge": 0.34, "angle_from_the_leaving_atom": 89}, {"atoms": "Si2–F5", "group": "F", "length_ang": 1.904, "bond_order": 0.26, "charge": -0.69, "hydrogen_bonds_accepted": 1, "angle_from_the_leaving_atom": 179}, {"atoms": "Si2–H13", "group": "H", "length_ang": 1.493, "bond_order": 0.92, "charge": -0.16, "angle_from_the_leaving_atom": 93}]}, {"point": "saddle 2", "what": "Between the two ends of its descents, Si2–H4 breaks and H24 moves from O9 to H4.", "unstable_mode_per_cm": "358i", "that_mode_mostly_changes": ["O9–H24", "Si2–H4"], "free_energy_at_25_C_kJ_per_mol": {"ωB97M-V": 129.4, "PBE0-D3(BJ)": 121.1, "r²SCAN-D4": 111.1, "LC-ωPBE-D3(BJ)": 134.5, "CCSD(T)": 141.8, "ωB97M-V in C-PCM": 122.8}, "energy_without_thermal_terms_by_ωB97M-V_kJ_per_mol": 60.4, "centre": "Si2", "centre's_charge": 0.67, "centre's_neighbours": [{"atoms": "Si2–H4", "group": "H₂, which leaves", "length_ang": 2.104, "bond_order": 0.16, "charge": -0.23}, {"atoms": "Si2–Si1", "group": "SiH₃", "length_ang": 2.344, "bond_order": 0.97, "charge": 0.37, "angle_from_the_leaving_atom": 74}, {"atoms": "Si2–Si3", "group": "SiH₃", "length_ang": 2.343, "bond_order": 0.97, "charge": 0.37, "angle_from_the_leaving_atom": 73}, {"atoms": "Si2–F5", "group": "F", "length_ang": 1.681, "bond_order": 0.52, "charge": -0.63, "hydrogen_bonds_accepted": 0, "angle_from_the_leaving_atom": 176}, {"atoms": "Si2–H13", "group": "H", "length_ang": 1.48, "bond_order": 0.92, "charge": -0.15, "angle_from_the_leaving_atom": 83}], "other_changing_bonds": [{"atoms": "H4–H24", "length_ang": 0.91, "bond_order": 0.6}, {"atoms": "O9–H24", "length_ang": 1.42, "bond_order": 0.27}]}, {"point": "the products' complex", "molecules": "Si₃H₈OF⁻ + H₂ + 3 H₂O", "free_energy_at_25_C_kJ_per_mol": {"ωB97M-V": 11.0, "PBE0-D3(BJ)": 25.2, "r²SCAN-D4": 12.6, "LC-ωPBE-D3(BJ)": 21.9, "CCSD(T)": 20.8, "ωB97M-V in C-PCM": -1.3}, "energy_without_thermal_terms_by_ωB97M-V_kJ_per_mol": -46.7, "centre": "Si2", "centre's_charge": 0.78, "centre's_neighbours": [{"atoms": "Si2–H4", "group": "H₂, which leaves", "length_ang": 3.751, "bond_order": 0, "charge": 0.01}, {"atoms": "Si2–Si1", "group": "SiH₃", "length_ang": 2.356, "bond_order": 0.94, "charge": 0.32}, {"atoms": "Si2–Si3", "group": "SiH₃", "length_ang": 2.356, "bond_order": 0.94, "charge": 0.32}, {"atoms": "Si2–F5", "group": "F", "length_ang": 1.824, "bond_order": 0.38, "charge": -0.7, "hydrogen_bonds_accepted": 0}, {"atoms": "Si2–O9", "group": "OH", "length_ang": 1.851, "bond_order": 0.47, "charge": -0.86, "hydrogen_bonds_accepted": 2}, {"atoms": "Si2–H13", "group": "H", "length_ang": 1.489, "bond_order": 0.9, "charge": -0.18}]}], "barrier": {"at_25_C_kJ_per_mol": {"ωB97M-V": 129.4, "PBE0-D3(BJ)": 121.1, "r²SCAN-D4": 111.1, "LC-ωPBE-D3(BJ)": 134.5, "CCSD(T)": 141.8, "ωB97M-V in C-PCM": 122.8}, "range_over_the_methods_kJ_per_mol": 30.7, "that_range_as_percent_of_ωB97M-V's_barrier": 24, "by_ωB97M-V_it_runs": "from the separate reactants to saddle 2", "its_parts_by_ωB97M-V_kJ_per_mol": {"energy_in_a_vacuum": 4.0, "the_continuum": 56.4, "zero_point_energy": 5.6, "thermal_enthalpy": -6.2, "minus_T_times_entropy": 69.7}, "the_same_rise_by_the_structures'_B3LYP-D4_kJ_per_mol": 138.3}, "rates": [{"celsius": 25, "barrier_by_ωB97M-V_kJ_per_mol": 129.4, "log10_of_the_rate_per_second_with_1_mol_per_L_of_etchant": {"ωB97M-V": -9.9, "PBE0-D3(BJ)": -8.4, "r²SCAN-D4": -6.7, "LC-ωPBE-D3(BJ)": -10.8, "CCSD(T)": -12.0, "ωB97M-V in C-PCM": -8.7}, "log10_of_the_dilute_rate_constant_from_the_separate_reactants_by_ωB97M-V_L_per_mol_s": -9.9}, {"celsius": 80, "barrier_by_ωB97M-V_kJ_per_mol": 141.4, "log10_of_the_rate_per_second_with_1_mol_per_L_of_etchant": {"ωB97M-V": -8.0, "PBE0-D3(BJ)": -6.8, "r²SCAN-D4": -5.3, "LC-ωPBE-D3(BJ)": -8.8, "CCSD(T)": -9.9, "ωB97M-V in C-PCM": -7.1}}], "net_reaction": {"about": "That bond's reaction with the neutral reagent, between separate molecules in the continuum with no explicit water, each at 1 mol/L but for water, which is pure. Against eight measured equilibria, ωB97M-V's net reactions are 28 kJ/mol (109%) too favourable for the four in which HF replaces a borate's OH, and 6 (47%) off on average for the rest. Against the NBS tables (Wagman et al., J. Phys. Chem. Ref. Data 11, Suppl. 2, 1982), ωB97M-V in SMD hydrates a lone HF 14 kJ/mol (43%) too weakly, and a water 4 kJ/mol (16%) too strongly, which by itself makes the side with HF too high.", "smiles": "F + [SiH3][SiH2][SiH3] >> F[SiH]([SiH3])[SiH3] + [H][H]", "free_energy_at_25_C_kJ_per_mol": {"ωB97M-V": -73.3, "PBE0-D3(BJ)": -63.7, "r²SCAN-D4": -78.0, "LC-ωPBE-D3(BJ)": -67.9, "CCSD(T)": -70.8, "ωB97M-V in C-PCM": -77.9}, "energy_without_thermal_terms_by_ωB97M-V_kJ_per_mol": -69.1}, "starts_in_the_search": 9697, "series": ["Si–H, with H or SiH₃ on the centre, in which what changes is the number of SiH₃ groups on the centre", "MH–H with two M′H₃ groups, in which what changes is the elements M and M′", "SiH(SiH₃)₂–H with each etchant"], "structures_ang": {"the separate cluster": ["Si 0.111 -1.782 0.814", "Si -0.860 0.305 0.353", "Si 0.521 1.559 -1.073", "H 0.327 -2.533 -0.451", "H 1.427 -1.596 1.481", "H -0.759 -2.597 1.703", "H -2.189 0.105 -0.289", "H -1.071 1.049 1.626", "H -0.070 2.893 -1.359", "H 0.709 0.839 -2.360", "H 1.854 1.757 -0.445"], "the reactants' complex": ["Si -0.438 -2.525 0.307", "Si 1.353 -1.098 0.821", "Si 2.780 -0.886 -1.030", "H 2.121 -1.672 1.962", "F -2.110 1.253 0.115", "O -0.832 0.887 -2.093", "O 1.160 2.617 -1.119", "O -0.407 2.842 1.227", "O -3.531 -0.155 1.758", "H -1.135 -2.052 -0.918", "H 0.064 -3.903 0.058", "H -1.425 -2.578 1.419", "H 0.839 0.231 1.239", "H 3.438 -2.194 -1.295", "H 3.839 0.129 -0.787", "H 2.015 -0.497 -2.242", "H -1.358 0.966 -1.245", "H -0.581 -0.046 -2.153", "H 0.554 1.978 -1.557", "H 0.717 2.775 -0.256", "H -1.087 2.217 0.837", "H 0.033 2.325 1.918", "H -3.044 -0.977 1.915", "H -2.965 0.361 1.117"], "saddle 1": ["Si -0.143 -0.039 2.017", "Si -2.193 0.802 1.270", "Si -2.232 1.959 -0.762", "H -3.386 -0.022 1.576", "F -2.092 -1.261 -0.291", "O 3.321 -0.511 -0.101", "O -0.093 -1.205 -1.792", "O 1.887 -2.732 -0.827", "O 1.475 1.124 -1.345", "H -0.243 -0.333 3.477", "H 0.356 -1.263 1.349", "H 0.895 1.021 1.870", "H -2.349 1.968 2.223", "H -3.503 2.734 -0.865", "H -1.124 2.958 -0.758", "H -2.101 1.145 -1.994", "H 2.848 -1.362 -0.291", "H 3.284 -0.415 0.863", "H -0.909 -1.213 -1.174", "H 0.340 -0.338 -1.650", "H 1.099 -2.223 -1.176", "H 1.554 -3.211 -0.053", "H 1.146 1.791 -0.724", "H 2.164 0.623 -0.844"], "intermediate 1": ["Si -3.105 -0.223 0.320", "Si -1.805 1.681 0.747", "Si 0.395 1.401 1.510", "H -2.290 1.622 2.244", "F -1.232 1.770 -1.067", "O 2.967 -1.637 0.169", "O 0.300 -2.219 -0.050", "O 2.794 0.076 -1.982", "O 0.028 -0.366 -2.020", "H -2.655 -1.330 1.217", "H -3.100 -0.774 -1.066", "H -4.536 0.027 0.669", "H -2.365 3.049 0.536", "H 0.492 0.128 2.284", "H 1.486 1.370 0.494", "H 0.749 2.489 2.472", "H 3.470 -2.443 -0.018", "H 2.016 -1.917 0.158", "H -0.197 -1.944 0.735", "H 0.106 -1.530 -0.741", "H 2.946 -0.515 -1.203", "H 2.984 0.968 -1.656", "H 0.981 -0.127 -2.068", "H -0.429 0.444 -1.687"], "saddle 2": ["Si 2.080 0.953 1.807", "Si 1.606 0.400 -0.421", "Si 2.235 -1.742 -1.132", "H 0.533 -0.964 0.769", "F 2.553 1.446 -1.335", "O -2.584 1.983 -1.390", "O -2.194 1.526 1.370", "O -2.209 -0.772 -1.932", "O -1.794 -0.964 0.650", "H 0.843 1.405 2.501", "H 3.084 2.050 1.914", "H 2.619 -0.227 2.533", "H 0.248 0.800 -0.853", "H 3.291 -1.696 -2.184", "H 2.767 -2.530 0.010", "H 1.065 -2.467 -1.698", "H -2.449 1.054 -1.683", "H -2.437 1.935 -0.419", "H -2.055 0.544 1.174", "H -1.340 1.833 1.710", "H -2.055 -0.932 -0.946", "H -1.352 -0.945 -2.348", "H -2.080 -1.721 1.183", "H -0.376 -0.970 0.721"], "the products' complex": ["Si 1.938 0.556 1.928", "Si 1.238 0.413 -0.317", "Si 1.719 -1.524 -1.570", "H 1.364 -2.818 1.585", "F 2.907 0.993 -0.774", "O -3.598 1.957 -0.948", "O -1.877 1.896 1.288", "O -2.048 -0.091 -2.116", "O -0.501 -0.076 0.084", "H 0.924 0.114 2.929", "H 2.305 1.959 2.291", "H 3.163 -0.261 2.173", "H 0.671 1.613 -0.991", "H 1.991 -1.187 -3.000", "H 2.950 -2.203 -1.070", "H 0.638 -2.552 -1.577", "H -3.077 2.011 -0.116", "H -3.148 1.237 -1.442", "H -1.361 1.134 0.903", "H -2.275 1.545 2.099", "H -2.481 -0.954 -2.189", "H -1.476 -0.156 -1.302", "H -0.578 -0.906 0.579", "H 0.613 -2.697 1.553"]}, "run_times": ["search by a learned potential (OrbMol-v2) plus a model of solvation (24 atoms): 501 s on 32 vCPUs (AMD EPYC).", "convergence of saddles, with the descents to their ends, by B3LYP-D4 in C-PCM water, in PySCF, 3 runs (24 atoms): 682 to 999 s each on 8 vCPUs (AMD EPYC, Intel Xeon).", "relaxation of the lowest candidates by B3LYP-D4 in C-PCM water, in PySCF, 4 runs (24 atoms): 38 to 433 s each on 8 vCPUs (AMD EPYC, Intel Xeon).", "vibrations by B3LYP-D4 in C-PCM water, in PySCF, 5 runs (24 atoms): 364 to 710 s each on 16 vCPUs (AMD EPYC, Intel Xeon).", "def2-TZVPD single points in PySCF, in four functionals in SMD water, and in ωB97M-V also in C-PCM and a vacuum, 12 runs (2 to 24 atoms): 5 to 657 s each on 4 vCPUs (AMD EPYC, Intel Xeon).", "search by a learned potential (OrbMol-v2) plus a model of solvation, 3 runs (11 to 13 atoms): 21 to 417 s each on 16 vCPUs (AMD EPYC).", "relaxation of the lowest candidates by B3LYP-D4 in C-PCM water, in PySCF, 5 runs (2 to 13 atoms): 12 to 125 s each on 4 vCPUs (AMD EPYC).", "vibrations by B3LYP-D4 in C-PCM water, in PySCF, 5 runs (2 to 13 atoms): 4 to 182 s each on 4 vCPUs (AMD EPYC).", "search by a learned potential (OrbMol-v2) plus a model of solvation, 2 runs (2 atoms): 11 to 13 s each on 4 vCPUs (AMD EPYC)."]}